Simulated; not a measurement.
{"formula": "BaEuInNbO6", "space_group": "F-43m", "property": "relaxed structure and formation energy", "method": {"name": "r²SCAN", "program": "dft", "known_error": "On oxides and halides in our tests, it missed measured formation enthalpies by 0.07 eV per atom and volumes by 1% on average. Its competing phases and elements may have used any of our builds. Put on one zero, their energies agreed within 0.13 meV per atom in nine of ten, but about one magnetic run in fifty ended in another state."}, "notes": ["A learned potential took the relaxation's first steps, and DFT finished it. No distortion of lower symmetry was looked for, except any that an order of spins or orbitals brings, so the crystal may be unstable against one.", "The hull is built from a list of measured and predicted phases of these elements, in the same method. Most of those were relaxed by a learned potential and then loosely by DFT, which in a few left the potential's cell as it was.", "In our tests the cohesive energies of 22 transition metals missed by 0.4 eV per atom on average, and a compound carries its elements' errors in proportion.", "Our list of phases has no other structure of this formula, so none was compared.", "The relaxed crystal is itself among the listed phases, one from the Materials Project.", "r²SCAN can make the volume of a compound of divalent Eu 5% too small.", "r²SCAN can choose the wrong magnetic order, or give one to a crystal that really has none."], "values": {"formation_energy_eV_per_atom": -2.851, "energy_above_hull_meV_per_atom": 45, "cohesive_energy_eV_per_atom": 5.86, "band_gap_eV": 0.89, "gap_is_direct": false, "least_direct_gap_eV": 0.92, "density_g_per_cm3": 7.05, "volume_Å3_per_atom": 13.97, "magnetic_order": "ferromagnetic", "kind_of_order_is_decided_in_this_method": true, "net_moment_μB_per_formula_unit": 7.0, "dimensions_of_bonding": 3, "is_polar": false, "nearest_neighbours_Å": {"Nb–O": 1.98, "In–O": 2.14, "Ba–O": 2.91, "Eu–O": 2.91}, "neighbours": {"Ba": "12 O at 2.91 Å [BaO₁₂ cuboctahedron]", "Eu": "12 O at 2.91 Å [EuO₁₂ cuboctahedron]", "In": "6 O at 2.14 Å [InO₆ octahedron]", "Nb": "6 O at 1.98 Å [NbO₆ octahedron]", "O": "1 Nb at 1.98 Å, 1 In at 2.14 Å (Nb–O–In 180°), 2 Eu at 2.91 Å and 2 Ba at 2.91 Å"}, "shortest_distances_of_other_pairs_Å": {"Ba–In": 3.57, "Ba–Nb": 3.57, "Eu–In": 3.57, "Eu–Nb": 3.57}, "lowest_mixture_of_other_formulas": [{"formula": "Ba2InNbO6", "space_group": "Fm-3m", "share_of_atoms": 0.5, "formation_energy_eV_per_atom": -2.905, "structure_is_from": "the Materials Project"}, {"formula": "Eu3NbO6", "space_group": "P2_1/c", "share_of_atoms": 0.25, "formation_energy_eV_per_atom": -3.247, "structure_is_from": "the Materials Project"}, {"formula": "Eu2Nb2O7", "space_group": "Cmc2_1", "share_of_atoms": 0.138, "formation_energy_eV_per_atom": -3.191, "structure_is_by_analogy": true}, {"formula": "In2O3", "space_group": "Ia-3", "share_of_atoms": 0.062, "formation_energy_eV_per_atom": -1.851, "structure_is_from": "the Materials Project"}, {"formula": "InO", "space_group": "I4/mmm", "share_of_atoms": 0.05, "formation_energy_eV_per_atom": -1.547, "structure_is_from": "Alexandria"}], "energy_above_that_mixture_meV_per_atom": 45}, "structure": {"cell": {"a": 8.237}, "sites": [["Ba", "4a", 0, 0, 0], ["Eu", "4b", 0.5, 0.5, 0.5], ["In", "4c", 0.25, 0.25, 0.25], ["Nb", "4d", 0.75, 0.75, 0.75], ["O", "24g", 0.5093, 0.25, 0.25]], "relaxed_in": "r²SCAN", "before_relaxation": {"source": "a calculated one from the Alexandria database", "space_group": "F-43m", "cell": {"a": 8.344}, "sites": [["Ba", "4a", 0, 0, 0], ["Eu", "4b", 0.5, 0.5, 0.5], ["In", "4c", 0.25, 0.25, 0.25], ["Nb", "4d", 0.75, 0.75, 0.75], ["O", "24g", 0.5088, 0.25, 0.25]]}}, "notes_on_the_results": {"notes": ["Through its 12 O, Ba shares faces with 6 Eu, 4 In and 4 Nb, and corners with 12 Ba. Through its 12 O, Eu shares faces with 6 Ba, 4 In and 4 Nb, and corners with 12 Eu. Through its 6 O, In shares faces with 4 Ba and 4 Eu, and corners with 6 Nb. Through its 6 O, Nb shares faces with 4 Ba and 4 Eu, and corners with 6 In.", "The formation energy is relative to bcc Ba, distorted bcc Eu (antiferromagnetic in r²SCAN), tetragonal In, bcc Nb and O₂ molecules.", "The band gap is indirect, from Γ to X. Both edges of the gap belong to the majority spin. The least direct gap within one spin lies at Γ. r²SCAN puts europium's filled 4f states too high, so the real gap may be much wider than r²SCAN's."]}, "run_times": {"relaxation_and_ground_state": ["The learned potential PET-OMat, first guess at the structure, which DFT may not use (10 atoms): 8 s on 4 vCPUs (AMD EPYC).", "r²SCAN single point, 8 runs (spin-polarised): from 10 s (10 atoms, 108 k-points, light settings) to 28 s (20 atoms, 54 k-points, light settings) on 4 vCPUs (Intel Xeon), summing to 2.3 min.", "r²SCAN single point (20 atoms, 256 k-points, spin-polarised): 25 s on 16 vCPUs (Intel Xeon).", "r²SCAN relaxation (10 atoms, 5×5×5 k-mesh, spin-polarised, 5 steps): 19 s on 4 vCPUs (Intel Xeon).", "r²SCAN single point with band energies, 2 runs (10 atoms, 8×8×8 k-mesh, spin-polarised): 30 s (bands at 22 k-points) and 46 s (bands at 47 k-points) on 4 vCPUs (Intel Xeon).", "Together these used 23 vCPU-minutes."]}}